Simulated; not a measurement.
{"formula": "ZnGa2O4", "space_group": "Fd-3m", "property": "relaxed structure and ground state", "method": {"name": "MS2", "program": "VASP 6.6.1", "in_general": "The crystal is relaxed with density functional theory in VASP, a plane-wave PAW code, using MS2, a meta-GGA functional, with spin. DFT starts from a learned potential's guess (PET-MAD or PET-OMat) where that lies near the starting structure, and from the starting structure too where the guess goes far. A few collinear magnetic orders are tried wherever a moment survives, and the relaxation keeps the starting symmetry unless such an order lowers it. All this is at 0 K, for perfectly ordered crystals, without zero-point energy, spin–orbit coupling, a Hubbard U or long-range dispersion forces. VASP gives the energies, forces and stresses, and our own optimiser moves the atoms and the cell, with the stress corrected for the finite cutoff. In our tests, runs on one structure settled in states up to 0.17 eV per atom apart, and volumes were up to 8% too small."}, "values": {"volume_Å3_per_atom": 10.35, "density_g_per_cm3": 6.16, "formation_energy_eV_per_atom": -1.816, "band_gap_eV": 2.65, "least_direct_gap_eV": 2.84, "magnetic_order": "none"}, "structure": {"origin_choice": 2, "cell": {"a": 8.339}, "sites": [["Zn", "8a", 0.125, 0.125, 0.125], ["Ga", "16d", 0.5, 0.5, 0.5], ["O", "32e", 0.2614, 0.2614, 0.2614]], "relaxed_in": "MS2", "starting_structure": "a calculated one from the Materials Project", "before_relaxation": {"space_group": "Fd-3m", "origin_choice": 2, "cell": {"a": 8.342}, "sites": [["Zn", "8a", 0.125, 0.125, 0.125], ["Ga", "16d", 0.5, 0.5, 0.5], ["O", "32e", 0.2615, 0.2615, 0.2615]]}}, "notes_on_the_results": {"notes": ["Relaxed ZnGa₂O₄: space group Fd-3m, 14 atoms in the primitive cell, 10.35 Å³ per atom, 6.16 g/cm³", "Neighbours: Zn has 4 O at 1.97 Å [ZnO₄ tetrahedron]. Ga has 6 O at 1.99 Å [GaO₆ octahedron, angles 84 to 96°]. O has 1 Zn at 1.97 Å and 3 Ga at 1.99 Å. The shortest Ga–Ga distance is 2.95 Å, Zn–Ga 3.46 Å and Zn–Zn 3.61 Å.", "Formation energy: −1.816 eV per atom, from hcp Zn (space group P6_3/mmc), α-Ga (space group Cmce) and O₂ molecules.", "Magnetism: no moments survive from a start with parallel spins.", "Band gap (MS2): 2.65 eV, indirect, from a point near k = (0.56, 0.56, 0) to Γ. The least direct gap is 2.84 eV, at Γ. Here k is in the reciprocal axes of the conventional cell."]}, "run_times": {"this_calculation": ["VASP, MS2 single point, 2 runs (14 atoms): 2.0 min (3×3×3 k-mesh, spin-polarised, light settings) and 3.5 min (5×5×5 k-mesh) on 4 vCPUs.", "The learned potential PET-OMat, finite-difference Hessian to precondition DFT's relaxation (14 atoms): 9 s on 4 vCPUs (AMD EPYC).", "VASP, MS2 relaxation (14 atoms, 3×3×3 k-mesh, 3 steps): 2.7 min on 16 vCPUs (Intel Xeon).", "VASP, MS2 single point with band energies (14 atoms, 4×4×4 k-mesh, bands at 42 k-points): 9.4 min on 4 vCPUs (AMD EPYC).", "Together these used 1.7 vCPU-hours."]}}